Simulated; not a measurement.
{"formula": "CaLaAlO4", "space_group": "I4mm", "property": "second-order optical susceptibility", "method": {"name": "r²SCAN perturbation theory to third order, for the electrons at low frequency with the ions held", "program": "The DFT code, with our own scripts for the figures over directions", "known_error": "In our tests on 17 crystals with gaps over 1.5 eV in r²SCAN, a main entry was typically 15% from the one measured with infrared light and at worst 3 times it, in NaNO₂, and small entries were far rougher."}, "notes": ["The response has local fields but no excitons, and keeps r²SCAN's own gap, which is about 3.7 eV on its k-mesh, though a mesh can miss the band edges.", "d is half of χ⁽²⁾, in Voigt's notation with x, y and z along a, b and c. Symmetry, and Kleinman's at low frequency, gives the entries that aren't listed, and all change sign in the inverted crystal.", "A powder's d is Kurtz and Perry's root mean square over orientations, which ignores phase matching. The largest d is a size, without its sign.", "Miller's ratio is the powder's d over the cube of the mean linear susceptibility.", "The remaining notes are on the crystal's structure and ground state.", "The gap in r²SCAN is typically 20 to 30% too narrow, by our tests."], "values": {"powder_d_pm_per_V": 1.57, "largest_d_with_pump_and_harmonic_polarised_alike_pm_per_V": 1.98, "light_polarised_for_that_d": "along c", "d_pm_per_V": {"d33": 1.98, "d31": -1.64}, "refractive_indices_for_light_polarised": {"across c": 1.988, "along c": 2.01}, "miller_ratio_pm_per_V": 0.059}, "structure": {"cell": {"a": 3.701, "c": 12.346}, "sites": [["Ca", "2a", 0, 0, 0], ["La", "2a", 0, 0, 0.2844], ["Al", "2a", 0, 0, 0.6285], ["O", "2a", 0, 0, 0.4765], ["O", "2a", 0, 0, 0.8103], ["O", "4b", 0, 0.5, 0.1407]], "relaxed_in": "r²SCAN", "starting_structure": "a calculated one, made by putting other elements into a structure from the Materials Project or the Crystallography Open Database and relaxing it with the learned potential PET-OMat"}, "ground_state": {"method": "r²SCAN", "program": "dft", "energy_above_hull_meV_per_atom": 29, "magnetic_order": "none"}, "run_times": {"this_property": ["r²SCAN DFPT Raman tensors and χ⁽²⁾ with their ground state (7 atoms, 5×5×5 k-mesh, further k-points of its own for the field's response): 10 s on 16 vCPUs (AMD EPYC)."]}}